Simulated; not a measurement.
{"material": "amorphous GeSiO₄ on Si", "family": "amorphous insulators on silicon, germanium and other cubic channels", "design": {"channel": "Si", "host": "Ge", "guest": "Si", "share": 0.5, "nitrogen": 0}, "what": "one periodic stack of amorphous GeSiO₄ and Si(001), with two interfaces", "formula": "Ge21O100Si109", "method": "A stack is periodic, with two abrupt interfaces on Si(001), and has no native oxide, interlayer, hydrogen or fixed charge. The insulator has just enough extra anions to take the electrons of the faces' cut bonds. The insulator was melted and quenched between the faces by the learned potential PET-MAD, with every mass set to 25 u, under restraints that keep the channel whole, its back bonds free of anions, the anions apart and the film unpolarised. Then r²SCAN relaxed it for up to about eight steps at one k-point, with the channel's inner planes held, and lined up the two sides by the potentials at their atoms. The insulator's edges are medians over 6 cells of the glass alone, which PET-MAD quenched and r²SCAN relaxed. They are from PBE0 with 1/ε∞ of exact exchange, in one snapshot of PET-MAD's zero-point and 300 K vibrations. The channel's edges are HSE06's at r²SCAN's lattice, with the valence edge raised as spin–orbit coupling raises r²SCAN's. The code is our DFT code, but for the channel's lattice and spin–orbit shift and the glass's ε∞, which are VASP's.", "check_against_measurements": {"summary": "This method failed its check, against internal photoemission from one group on 12 channels and photoemission from seven groups on silicon. Between channels, a change in the insulator's conduction edge over the channel's valence edge was 0.68 eV off (root mean square), where 0.5 was allowed and predicting no change gives 0.70. A change of insulator was 0.69 eV off for electrons, against 0.64, and 0.87 for holes, against 0.92. Without silica, both were about twice as far off as predicting no change. Against internal photoemission, the conduction edges of insulators other than silica lay 0.5 eV too low on silicon, on average, and 0.5 eV too high on germanium. Barriers for holes were 0.7 eV too high on average, and Al₂O₃'s and HfO₂'s on silicon 0.9 to 2.3 eV too high. Nine of the alloy channels weren't compared, SiGe among them. The channel's gap, which the barrier for electrons subtracts, is unchecked, as are the density, the permittivity and the bonds.", "properties": {}}, "caveats": ["The potential feels no long-range field, and it sets where the ions near the interface end up, and so the interface's dipole. Melting eight pairs again in r²SCAN moved their mean barriers by up to 0.7 eV, and the standard errors leave that out.", "A stack has a gap if r²SCAN gives it over 0.3 eV at its one k-point. The others are averaged in, and the mean is unsound if they are the majority.", "By our own rule, a cell is partly crystallised if its cations' strongest Bragg peak is over half a perfect crystal's. Glassy ones have 0.15 to 0.4 of it, and some lie between.", "The hybrid's gaps of these glasses can miss those of real films by about 2 eV either way. Silica's is 9.9 eV against a measured 8.9 (Afanas'ev and Stesmans, 2000)."], "against_photoemission": "This very pair wasn't compared. In the check's Si₀.₆Hf₀.₄O₂ on Si, the insulator's conduction edge over the channel's valence edge is 0.28 eV above one group's measured value, and the barrier for holes is 1.22 eV above one group's measured value. In the check's SiO₂ on Si, the insulator's conduction edge over the channel's valence edge is 0.11 eV below the median of 3 series of measurements (whose values span 0.2 eV), and the barrier for holes is 1.13 eV above the median of 5 series of measurements (whose values span 0.5 eV). This design may miss by another amount.", "this_stack": {"electron_barrier_ev": null, "hole_barrier_ev": null, "r2scan_gap_at_one_k_point_ev": 0.058}, "mean_of_all_stacks": {"electron_barrier_ev": null, "hole_barrier_ev": null, "percent_with_a_gap": 0.0}, "partly_crystallised": false, "strongest_bragg_peak_of_the_cations": 0.195, "mean_atom_of_the_channel_faces": {"bonds_to_insulator_anions": 2.188, "bonds_to_insulator_cations": 0.0, "bonds_along_the_face": 0.0, "share_with_under_four_bonds": 0.0}, "largest_force_left_ev_angstrom": 0.07, "quench_ps": 13.8, "structure_from_learned_potential": {"lattice_angstrom": [[10.88, 0.0, 0.0], [0.0, 10.88, 0.0], [0.0, 0.0, 32.613]], "sites_fractional": [["Si", 0.98, 0.9662, 0.4108], ["Si", 0.2775, 0.2543, 0.4313], ["Si", 0.0373, 0.5281, 0.4148], ["Si", 0.2274, 0.7492, 0.4137], ["Si", 0.5334, 0.0381, 0.4176], ["Si", 0.7561, 0.2266, 0.4122], ["Si", 0.4936, 0.4639, 0.4255], ["Si", 0.7761, 0.7587, 0.4172], ["Si", 0.1409, 0.3689, 0.3777], ["Si", 0.3804, 0.1338, 0.3755], ["Si", 0.1228, 0.8711, 0.3675], ["Si", 0.3812, 0.6193, 0.3821], ["Si", 0.6332, 0.3749, 0.3772], ["Si", 0.8824, 0.1156, 0.37], ["Si", 0.6257, 0.8723, 0.379], ["Si", 0.8831, 0.6227, 0.3737], ["Si", 0.0073, 0.254, 0.3342], ["Si", 0.2556, 0.0055, 0.3337], ["Si", 0.9965, 0.7465, 0.3299], ["Si", 0.2552, 0.5019, 0.3354], ["Si", 0.505, 0.2547, 0.3337], ["Si", 0.7459, 0.994, 0.3329], ["Si", 0.499, 0.7477, 0.3369], ["Si", 0.7516, 0.5005, 0.3342], ["Si", 0.125, 0.125, 0.2919], ["Si", 0.375, 0.375, 0.2919], ["Si", 0.125, 0.625, 0.2919], ["Si", 0.375, 0.875, 0.2919], ["Si", 0.625, 0.125, 0.2919], ["Si", 0.875, 0.375, 0.2919], ["Si", 0.625, 0.625, 0.2919], ["Si", 0.875, 0.875, 0.2919], ["Si", 0.0, 0.0, 0.2502], ["Si", 0.25, 0.25, 0.2502], ["Si", 0.0, 0.5, 0.2502], ["Si", 0.25, 0.75, 0.2502], ["Si", 0.5, 0.0, 0.2502], ["Si", 0.75, 0.25, 0.2502], ["Si", 0.5, 0.5, 0.2502], ["Si", 0.75, 0.75, 0.2502], ["Si", 0.125, 0.375, 0.2085], ["Si", 0.375, 0.125, 0.2085], ["Si", 0.125, 0.875, 0.2085], ["Si", 0.375, 0.625, 0.2085], ["Si", 0.625, 0.375, 0.2085], ["Si", 0.875, 0.125, 0.2085], ["Si", 0.625, 0.875, 0.2085], ["Si", 0.875, 0.625, 0.2085], ["Si", 0.0, 0.25, 0.1668], ["Si", 0.25, 0.0, 0.1668], ["Si", 0.0, 0.75, 0.1668], ["Si", 0.25, 0.5, 0.1668], ["Si", 0.5, 0.25, 0.1668], ["Si", 0.75, 0.0, 0.1668], ["Si", 0.5, 0.75, 0.1668], ["Si", 0.75, 0.5, 0.1668], ["Si", 0.125, 0.125, 0.1251], ["Si", 0.375, 0.375, 0.1251], ["Si", 0.125, 0.625, 0.1251], ["Si", 0.375, 0.875, 0.1251], ["Si", 0.625, 0.125, 0.1251], ["Si", 0.875, 0.375, 0.1251], ["Si", 0.625, 0.625, 0.1251], ["Si", 0.875, 0.875, 0.1251], ["Si", 0.9968, 0.0043, 0.0838], ["Si", 0.2514, 0.2514, 0.0841], ["Si", 0.9976, 0.5047, 0.0826], ["Si", 0.2467, 0.7551, 0.0822], ["Si", 0.5013, 0.0003, 0.0814], ["Si", 0.7455, 0.2524, 0.0815], ["Si", 0.4978, 0.5012, 0.0827], ["Si", 0.7492, 0.7513, 0.0819], ["Si", 0.1295, 0.3813, 0.0451], ["Si", 0.3752, 0.1298, 0.0407], ["Si", 0.1208, 0.8827, 0.0413], ["Si", 0.3747, 0.6322, 0.0414], ["Si", 0.6147, 0.3738, 0.0388], ["Si", 0.8764, 0.1305, 0.0407], ["Si", 0.6282, 0.8773, 0.0398], ["Si", 0.8753, 0.628, 0.0382], ["Si", 0.0262, 0.2459, 0.0021], ["Si", 0.2239, 0.0321, 0.0013], ["Si", 0.983, 0.7793, 0.9976], ["Si", 0.3091, 0.5162, 0.9827], ["Si", 0.4643, 0.2728, 0.9938], ["Si", 0.7742, 0.9828, 0.9978], ["Si", 0.4974, 0.6896, 0.981], ["Si", 0.7256, 0.5163, 0.9997], ["O", 0.7853, 0.8531, 0.8115], ["Ge", 0.1541, 0.864, 0.5565], ["O", 0.3143, 0.7483, 0.8255], ["O", 0.5268, 0.8288, 0.5099], ["Si", 0.5021, 0.5279, 0.8742], ["O", 0.3292, 0.3684, 0.6561], ["Si", 0.709, 0.5492, 0.8198], ["Si", 0.3346, 0.445, 0.6997], ["Ge", 0.7048, 0.5784, 0.4963], ["O", 0.8752, 0.8693, 0.426], ["O", 0.3433, 0.1815, 0.7717], ["O", 0.9011, 0.7256, 0.6074], ["O", 0.4135, 0.0237, 0.555], ["O", 0.3691, 0.6598, 0.5382], ["Ge", 0.5017, 0.2372, 0.8955], ["O", 0.826, 0.6973, 0.7043], ["Ge", 0.5271, 0.9864, 0.513], ["O", 0.6159, 0.1229, 0.8881], ["O", 0.7266, 0.0519, 0.957], ["Ge", 0.1764, 0.6081, 0.6506], ["O", 0.1774, 0.207, 0.8336], ["O", 0.1821, 0.3285, 0.4619], ["O", 0.8568, 0.3296, 0.8927], ["O", 0.0625, 0.4997, 0.6621], ["Si", 0.3567, 0.1697, 0.5675], ["O", 0.9744, 0.6977, 0.8051], ["Si", 0.2318, 0.0165, 0.9102], ["Si", 0.8943, 0.4031, 0.9337], ["Si", 0.2385, 0.6057, 0.5542], ["O", 0.566, 0.5367, 0.8292], ["O", 0.0321, 0.0133, 0.8219], ["Si", 0.6844, 0.7531, 0.6966], ["Ge", 0.628, 0.1677, 0.5744], ["O", 0.6319, 0.0415, 0.7827], ["Si", 0.8698, 0.7549, 0.8354], ["Ge", 0.9809, 0.9038, 0.7171], ["O", 0.4046, 0.5975, 0.9549], ["O", 0.9777, 0.3115, 0.9608], ["O", 0.2486, 0.3695, 0.7318], ["O", 0.2532, 0.859, 0.4481], ["O", 0.3244, 0.1187, 0.8908], ["O", 0.9864, 0.482, 0.5861], ["O", 0.0346, 0.9116, 0.5872], ["Ge", 0.8894, 0.3544, 0.8414], ["O", 0.9337, 0.2245, 0.8157], ["O", 0.4848, 0.2438, 0.5682], ["Si", 0.7143, 0.0282, 0.9073], ["O", 0.1519, 0.6485, 0.879], ["O", 0.9696, 0.4869, 0.4567], ["O", 0.1811, 0.5167, 0.9577], ["O", 0.1314, 0.6402, 0.4284], ["O", 0.2312, 0.1587, 0.6946], ["Ge", 0.7381, 0.3894, 0.6203], ["Ge", 0.8956, 0.37, 0.4835], ["O", 0.8478, 0.6237, 0.5255], ["O", 0.4497, 0.2486, 0.8436], ["O", 0.7859, 0.6388, 0.8511], ["O", 0.1358, 0.7104, 0.5415], ["O", 0.3576, 0.3763, 0.9858], ["Ge", 0.6026, 0.9985, 0.6611], ["O", 0.6484, 0.1309, 0.4266], ["O", 0.6847, 0.8804, 0.9026], ["O", 0.6056, 0.6166, 0.5367], ["Ge", 0.5937, 0.174, 0.7524], ["O", 0.9407, 0.9131, 0.6621], ["O", 0.6038, 0.6338, 0.6825], ["O", 0.7416, 0.5371, 0.6011], ["O", 0.2563, 0.2256, 0.5369], ["O", 0.5626, 0.6506, 0.8962], ["O", 0.8564, 0.2554, 0.448], ["Si", 0.5603, 0.798, 0.9044], ["O", 0.2447, 0.8909, 0.8839], ["O", 0.6402, 0.0559, 0.6116], ["O", 0.1242, 0.1395, 0.9897], ["O", 0.8781, 0.8804, 0.9844], ["O", 0.4771, 0.4536, 0.7144], ["O", 0.1827, 0.57, 0.8022], ["Ge", 0.8715, 0.5977, 0.5771], ["O", 0.4025, 0.3443, 0.4359], ["O", 0.7495, 0.4205, 0.4961], ["O", 0.774, 0.4405, 0.9598], ["O", 0.6473, 0.0815, 0.5281], ["Ge", 0.2355, 0.2402, 0.6489], ["O", 0.4785, 0.8632, 0.87], ["O", 0.5339, 0.4016, 0.8988], ["Si", 0.3469, 0.8757, 0.8482], ["O", 0.1008, 0.1749, 0.7596], ["O", 0.5088, 0.8101, 0.9517], ["O", 0.9598, 0.5298, 0.9204], ["Ge", 0.3302, 0.1501, 0.8288], ["O", 0.3562, 0.537, 0.8639], ["Si", 0.2335, 0.2208, 0.7412], ["Si", 0.9941, 0.8253, 0.6272], ["Ge", 0.0932, 0.6131, 0.9265], ["Ge", 0.7237, 0.9205, 0.7676], ["O", 0.5179, 0.7914, 0.5871], ["Ge", 0.1601, 0.338, 0.5147], ["Si", 0.2532, 0.6234, 0.8429], ["O", 0.8379, 0.9706, 0.7338], ["O", 0.1118, 0.7528, 0.6482], ["Si", 0.0067, 0.4043, 0.6287], ["O", 0.0529, 0.0056, 0.4522], ["O", 0.2101, 0.4817, 0.5291], ["O", 0.8427, 0.0564, 0.8843], ["O", 0.2994, 0.1419, 0.6118], ["O", 0.7328, 0.2839, 0.5793], ["O", 0.9423, 0.824, 0.8725], ["O", 0.2717, 0.9847, 0.9571], ["Ge", 0.8295, 0.5653, 0.7364], ["O", 0.6337, 0.8166, 0.7383], ["O", 0.5619, 0.5289, 0.4625], ["Si", 0.6054, 0.4861, 0.6913], ["O", 0.7336, 0.6938, 0.4588], ["O", 0.4933, 0.2126, 0.9499], ["O", 0.262, 0.1129, 0.4531], ["O", 0.0009, 0.4655, 0.8336], ["O", 0.7367, 0.4526, 0.7135], ["O", 0.0575, 0.742, 0.9558], ["O", 0.2446, 0.578, 0.6028], ["O", 0.0835, 0.0423, 0.9074], ["Si", 0.1937, 0.9863, 0.4676], ["Si", 0.0624, 0.1545, 0.8076], ["O", 0.2713, 0.8547, 0.5931], ["O", 0.9761, 0.5208, 0.7529], ["O", 0.604, 0.1052, 0.6992], ["O", 0.1909, 0.9657, 0.517], ["O", 0.1012, 0.2888, 0.6236], ["O", 0.0009, 0.3108, 0.5196], ["O", 0.2846, 0.5839, 0.6893], ["O", 0.4784, 0.0173, 0.4638], ["O", 0.8761, 0.3514, 0.6448], ["Ge", 0.4159, 0.9055, 0.6021], ["Si", 0.5039, 0.7182, 0.5435], ["O", 0.6079, 0.395, 0.651], ["Si", 0.0345, 0.5628, 0.7979], ["O", 0.346, 0.9912, 0.8177], ["O", 0.445, 0.9605, 0.6499], ["O", 0.6318, 0.6241, 0.9842], ["Ge", 0.9784, 0.981, 0.8722], ["O", 0.7582, 0.4083, 0.8178], ["O", 0.6797, 0.8575, 0.6611], ["O", 0.7308, 0.6115, 0.7755]]}, "structure_after_r2scan": {"lattice_angstrom": [[10.88, 0.0, 0.0], [0.0, 10.88, 0.0], [0.0, 0.0, 32.613]], "sites_fractional": [["Si", 0.9762, 0.9646, 0.4118], ["Si", 0.2763, 0.2538, 0.431], ["Si", 0.0344, 0.5293, 0.4171], ["Si", 0.2242, 0.7485, 0.4156], ["Si", 0.5309, 0.0373, 0.417], ["Si", 0.7515, 0.2253, 0.4132], ["Si", 0.4941, 0.4601, 0.4249], ["Si", 0.7737, 0.759, 0.4178], ["Si", 0.1355, 0.3713, 0.3775], ["Si", 0.3776, 0.1319, 0.375], ["Si", 0.1212, 0.8704, 0.369], ["Si", 0.3803, 0.6197, 0.3841], ["Si", 0.6323, 0.3733, 0.377], ["Si", 0.8808, 0.1157, 0.3715], ["Si", 0.6249, 0.8725, 0.3782], ["Si", 0.8812, 0.6225, 0.3742], ["Si", 0.0052, 0.2523, 0.3344], ["Si", 0.2528, 0.0035, 0.3337], ["Si", 0.9965, 0.7459, 0.3306], ["Si", 0.2554, 0.5025, 0.3364], ["Si", 0.5041, 0.2535, 0.3338], ["Si", 0.7465, 0.9949, 0.3332], ["Si", 0.4972, 0.7459, 0.3371], ["Si", 0.7511, 0.4994, 0.3342], ["Si", 0.125, 0.125, 0.2919], ["Si", 0.375, 0.375, 0.2919], ["Si", 0.125, 0.625, 0.2919], ["Si", 0.375, 0.875, 0.2919], ["Si", 0.625, 0.125, 0.2919], ["Si", 0.875, 0.375, 0.2919], ["Si", 0.625, 0.625, 0.2919], ["Si", 0.875, 0.875, 0.2919], ["Si", 0.0, 0.0, 0.2502], ["Si", 0.25, 0.25, 0.2502], ["Si", 0.0, 0.5, 0.2502], ["Si", 0.25, 0.75, 0.2502], ["Si", 0.5, 0.0, 0.2502], ["Si", 0.75, 0.25, 0.2502], ["Si", 0.5, 0.5, 0.2502], ["Si", 0.75, 0.75, 0.2502], ["Si", 0.125, 0.375, 0.2085], ["Si", 0.375, 0.125, 0.2085], ["Si", 0.125, 0.875, 0.2085], ["Si", 0.375, 0.625, 0.2085], ["Si", 0.625, 0.375, 0.2085], ["Si", 0.875, 0.125, 0.2085], ["Si", 0.625, 0.875, 0.2085], ["Si", 0.875, 0.625, 0.2085], ["Si", 0.0, 0.25, 0.1668], ["Si", 0.25, 0.0, 0.1668], ["Si", 0.0, 0.75, 0.1668], ["Si", 0.25, 0.5, 0.1668], ["Si", 0.5, 0.25, 0.1668], ["Si", 0.75, 0.0, 0.1668], ["Si", 0.5, 0.75, 0.1668], ["Si", 0.75, 0.5, 0.1668], ["Si", 0.125, 0.125, 0.1251], ["Si", 0.375, 0.375, 0.1251], ["Si", 0.125, 0.625, 0.1251], ["Si", 0.375, 0.875, 0.1251], ["Si", 0.625, 0.125, 0.1251], ["Si", 0.875, 0.375, 0.1251], ["Si", 0.625, 0.625, 0.1251], ["Si", 0.875, 0.875, 0.1251], ["Si", 0.9942, 0.0053, 0.0842], ["Si", 0.2534, 0.2497, 0.0844], ["Si", 0.9978, 0.505, 0.0833], ["Si", 0.2442, 0.7565, 0.0834], ["Si", 0.5001, 0.9983, 0.0825], ["Si", 0.7439, 0.2526, 0.082], ["Si", 0.4967, 0.5012, 0.0834], ["Si", 0.7495, 0.748, 0.0824], ["Si", 0.1317, 0.3832, 0.0463], ["Si", 0.3735, 0.1228, 0.0416], ["Si", 0.1167, 0.8803, 0.0426], ["Si", 0.3704, 0.6318, 0.0438], ["Si", 0.6101, 0.3709, 0.0399], ["Si", 0.8703, 0.1283, 0.0411], ["Si", 0.6219, 0.8707, 0.0414], ["Si", 0.8737, 0.6234, 0.0389], ["Si", 0.0218, 0.2448, 0.005], ["Si", 0.2175, 0.029, 0.0033], ["Si", 0.9791, 0.776, 0.9999], ["Si", 0.3016, 0.5042, 0.9871], ["Si", 0.4613, 0.2671, 0.9966], ["Si", 0.7686, 0.9774, 0.9993], ["Si", 0.4906, 0.6782, 0.9831], ["Si", 0.721, 0.5132, 0.0018], ["O", 0.774, 0.8526, 0.8137], ["Ge", 0.1429, 0.8668, 0.5563], ["O", 0.2944, 0.7522, 0.8265], ["O", 0.5337, 0.8279, 0.5106], ["Si", 0.4888, 0.5152, 0.8755], ["O", 0.3197, 0.3628, 0.6543], ["Si", 0.7004, 0.5463, 0.8221], ["Si", 0.3256, 0.44, 0.6976], ["Ge", 0.698, 0.5767, 0.4964], ["O", 0.8732, 0.8673, 0.4286], ["O", 0.3343, 0.1715, 0.7624], ["O", 0.8899, 0.7209, 0.6106], ["O", 0.4118, 0.0214, 0.5536], ["O", 0.3574, 0.6701, 0.5341], ["Ge", 0.4731, 0.2162, 0.8973], ["O", 0.821, 0.6863, 0.706], ["Ge", 0.5265, 0.9849, 0.5112], ["O", 0.5907, 0.101, 0.8908], ["O", 0.7171, 0.0412, 0.9582], ["Ge", 0.175, 0.6087, 0.6483], ["O", 0.1854, 0.1893, 0.8314], ["O", 0.1829, 0.3324, 0.4615], ["O", 0.8528, 0.3258, 0.8954], ["O", 0.0634, 0.4978, 0.6591], ["Si", 0.3571, 0.1678, 0.5667], ["O", 0.9639, 0.6968, 0.8065], ["Si", 0.2264, 0.0289, 0.9127], ["Si", 0.8879, 0.4008, 0.9363], ["Si", 0.232, 0.6102, 0.5524], ["O", 0.5578, 0.5289, 0.8313], ["O", 0.0209, 0.0116, 0.8229], ["Si", 0.6812, 0.7437, 0.6972], ["Ge", 0.6304, 0.1601, 0.5734], ["O", 0.6363, 0.0448, 0.7788], ["Si", 0.8605, 0.7548, 0.8373], ["Ge", 0.9853, 0.8958, 0.7164], ["O", 0.4071, 0.5731, 0.9594], ["O", 0.9718, 0.3115, 0.9641], ["O", 0.2358, 0.3665, 0.7295], ["O", 0.2475, 0.8582, 0.4506], ["O", 0.3195, 0.1407, 0.9024], ["O", 0.9763, 0.4884, 0.5835], ["O", 0.0208, 0.9082, 0.5871], ["Ge", 0.885, 0.355, 0.8445], ["O", 0.9391, 0.2283, 0.8193], ["O", 0.4871, 0.2372, 0.5713], ["Si", 0.6988, 0.0161, 0.9088], ["O", 0.1451, 0.6509, 0.8818], ["O", 0.9659, 0.4864, 0.4587], ["O", 0.1766, 0.513, 0.9604], ["O", 0.128, 0.6406, 0.4313], ["O", 0.2023, 0.1594, 0.69], ["Ge", 0.733, 0.3878, 0.6196], ["Ge", 0.8933, 0.3679, 0.4855], ["O", 0.8306, 0.6446, 0.5265], ["O", 0.4467, 0.2292, 0.8412], ["O", 0.7761, 0.6386, 0.853], ["O", 0.1252, 0.7122, 0.5422], ["O", 0.3443, 0.3621, 0.9915], ["Ge", 0.6065, 0.985, 0.6566], ["O", 0.6426, 0.1313, 0.4282], ["O", 0.6744, 0.8663, 0.9053], ["O", 0.5907, 0.6078, 0.5357], ["Ge", 0.6021, 0.1687, 0.7446], ["O", 0.9352, 0.9099, 0.6629], ["O", 0.5976, 0.6246, 0.6854], ["O", 0.7303, 0.5342, 0.5996], ["O", 0.2637, 0.2318, 0.5358], ["O", 0.5537, 0.6336, 0.8994], ["O", 0.8449, 0.2553, 0.451], ["Si", 0.5507, 0.7822, 0.9058], ["O", 0.2466, 0.912, 0.8831], ["O", 0.647, 0.0386, 0.6074], ["O", 0.1209, 0.1398, 0.9925], ["O", 0.8734, 0.8757, 0.9865], ["O", 0.4672, 0.4424, 0.7135], ["O", 0.1721, 0.5679, 0.804], ["Ge", 0.8586, 0.6024, 0.5763], ["O", 0.4021, 0.3419, 0.436], ["O", 0.757, 0.4247, 0.5047], ["O", 0.766, 0.4377, 0.9616], ["O", 0.6447, 0.0829, 0.5256], ["Ge", 0.2215, 0.2398, 0.6444], ["O", 0.4712, 0.8431, 0.87], ["O", 0.505, 0.3836, 0.8978], ["Si", 0.3435, 0.8756, 0.8481], ["O", 0.0907, 0.172, 0.7595], ["O", 0.4934, 0.7966, 0.9526], ["O", 0.9536, 0.5278, 0.9237], ["Ge", 0.3358, 0.1455, 0.8166], ["O", 0.3452, 0.5381, 0.8641], ["Si", 0.2156, 0.218, 0.7363], ["Si", 0.9857, 0.8222, 0.6272], ["Ge", 0.0884, 0.6093, 0.9291], ["Ge", 0.7247, 0.9166, 0.7675], ["O", 0.5035, 0.783, 0.5869], ["Ge", 0.1602, 0.3383, 0.5139], ["Si", 0.2416, 0.6247, 0.8443], ["O", 0.8479, 0.9614, 0.7372], ["O", 0.1057, 0.7516, 0.6476], ["Si", 0.0004, 0.4087, 0.6253], ["O", 0.0485, 0.0089, 0.4529], ["O", 0.2039, 0.4831, 0.5294], ["O", 0.8276, 0.0497, 0.8859], ["O", 0.2917, 0.1386, 0.6098], ["O", 0.7358, 0.274, 0.5814], ["O", 0.9351, 0.8242, 0.874], ["O", 0.2563, 0.9778, 0.9587], ["Ge", 0.8192, 0.5565, 0.7389], ["O", 0.6338, 0.8148, 0.738], ["O", 0.5676, 0.5129, 0.4632], ["Si", 0.5983, 0.4764, 0.6925], ["O", 0.7238, 0.6911, 0.4579], ["O", 0.5006, 0.2138, 0.9532], ["O", 0.2589, 0.1149, 0.455], ["O", 0.9929, 0.47, 0.838], ["O", 0.7261, 0.4425, 0.7168], ["O", 0.0549, 0.7386, 0.9585], ["O", 0.2476, 0.5851, 0.6011], ["O", 0.0763, 0.0498, 0.9073], ["Si", 0.1887, 0.9885, 0.4681], ["Si", 0.0598, 0.1496, 0.8081], ["O", 0.2577, 0.8658, 0.5941], ["O", 0.9647, 0.5125, 0.7566], ["O", 0.6199, 0.0919, 0.6944], ["O", 0.182, 0.9707, 0.5179], ["O", 0.0928, 0.2924, 0.6174], ["O", 0.0029, 0.3055, 0.5197], ["O", 0.2813, 0.5804, 0.6875], ["O", 0.4724, 0.0098, 0.4625], ["O", 0.8724, 0.3596, 0.6446], ["Ge", 0.4073, 0.9034, 0.5999], ["Si", 0.4964, 0.716, 0.5419], ["O", 0.6057, 0.3886, 0.6518], ["Si", 0.0241, 0.5616, 0.8004], ["O", 0.3566, 0.986, 0.8157], ["O", 0.4461, 0.9586, 0.6473], ["O", 0.6303, 0.6256, 0.988], ["Ge", 0.9683, 0.9828, 0.8736], ["O", 0.754, 0.4066, 0.8204], ["O", 0.6774, 0.8418, 0.6599], ["O", 0.7214, 0.6074, 0.7775]]}, "definitions": "The barrier for holes is the channel's valence edge less the insulator's, and that for electrons is the insulator's conduction edge less the channel's. By our own rule, the glass's valence edge passes over one filled level for every 20 anions, which in oxides usually puts it 0.2 to 0.7 eV under the highest, and with nitrogen can put it further. Its conduction edge passes over up to as many empty levels that are spread over fewer than ten atoms.", "notes_on_the_results": {"why_null": "Most of this design's stacks have no gap, so charge can cross their interfaces and pin the line-up. The mean barriers are left null, as are those of each stack with no gap."}, "run_times": ["r²SCAN and HSE06 on the channel's crystal in our DFT code (8 atoms): 26 s on 16 vCPUs (Intel Xeon).", "melt, quench and vibrations of the glass with PET-MAD, 6 runs (114 atoms): 1,034 to 2,218 s each on 4 vCPUs (AMD EPYC, Intel Xeon).", "r²SCAN relaxation of the glass in our DFT code, 6 runs (114 atoms): 96 to 491 s each on 16 vCPUs (AMD EPYC).", "levels of the glass in our DFT code, once with HSE06 and twice with dielectric-dependent PBE0, 6 runs (114 atoms): 272 to 315 s each on 16 vCPUs (AMD EPYC).", "melt and quench of the insulator on the channel with PET-MAD, 10 runs (230 atoms): 519 to 1,600 s each on 16 vCPUs (AMD EPYC, Intel Xeon).", "r²SCAN relaxation of the stack in our DFT code, 10 runs (230 atoms): 78 to 550 s each on 16 vCPUs (AMD EPYC, Intel Xeon)."]}